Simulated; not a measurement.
{"formula": "Lu2Ge2O7", "space_group": "C2/m", "property": "phonon spectrum", "method": {"name": "harmonic phonons by finite displacements in r²SCAN", "program": "Our DFT code for the forces and phonopy 4.13 for the interpolation, with our own scripts for the force constants and sums", "known_error": "In our tests of r²SCAN, 11 of 136 crystals with a measured structure had an imaginary mode, and in 7 crystals whose lowest mode was at 20i to 73i cm⁻¹, VASP's lay within 9 cm⁻¹ of it."}, "notes": ["The force constants are from frozen waves at 9 distinct wavevectors, on a superlattice that is at least 11 Å across.", "The LO–TO splitting is from Born charges and ε∞ found by perturbation theory in our DFT code with r²SCAN.", "The optical frequencies at Γ are without the shift of the longitudinal modes.", "The zone's boundary is listed only where a wave doubles the cell.", "The dispersion's lines are in the reciprocal axes of the conventional cell, and run from Γ up to the wave that doubles the primitive cell. A point with * is interpolated, which is least sure for the lowest branches, and can make a real mode imaginary. At ζ = 0 the longitudinal modes have their shift for that direction.", "A negative frequency is an imaginary one.", "Wavevectors q are in the reciprocal axes of the conventional cell. After ≡ comes the shortest equivalent one.", "The remaining notes are on the crystal's structure and ground state.", "The gap in r²SCAN is typically 20 to 30% too narrow, by our tests."], "caution": "Some of these results are doubtful; see the notes after them.", "values": {"has_imaginary_modes": true, "most_imaginary_frequency_cm-1": -44, "most_imaginary_at": "q = (0, 0, 1/2)", "highest_frequency_cm-1": 1029, "optical_frequencies_at_gamma_cm-1": [46, 75, 96, 133, 134, 158, 161, 200, 216, 246, 259, 293, 297, 299, 314, 323, 371, 378, 397, 422, 430, 489, 537, 721, 729, 753, 770, 781, 819, 986], "highest_longitudinal_frequency_at_gamma_cm-1": 1028, "frequencies_at_zone_boundary_cm-1": {"q = (0, 0, 1/2)": [-44, 73, 81, 87, 106, 131, 139, 148, 155, 170, 197, 228, 232, 250, 270, 287, 297, 338, 354, 365, 388, 402, 442, 449, 482, 522, 728, 746, 768, 780, 795, 860, 992], "q = (1/2, 1/2, 1/2)": [-22, 52, 85, 88, 114, 115, 121, 140, 156, 162, 183, 227, 232, 251, 281, 290, 316, 329, 338, 379, 399, 407, 459, 462, 484, 493, 729, 729, 742, 794, 814, 828, 998], "q = (1, 0, 1/2) ≡ (0, 1, 1/2)": [10, 56, 63, 97, 98, 108, 113, 141, 154, 158, 161, 226, 240, 262, 280, 287, 290, 322, 341, 372, 408, 420, 435, 471, 476, 500, 720, 732, 747, 801, 813, 817, 990], "q = (1/2, 1/2, 0)": [34, 49, 65, 92, 100, 116, 128, 146, 156, 163, 192, 222, 233, 265, 286, 295, 311, 326, 333, 362, 393, 400, 437, 449, 511, 553, 724, 739, 780, 785, 806, 808, 1009], "q = (1, 0, 0) ≡ (0, 1, 0)": [55, 80, 88, 99, 106, 121, 134, 160, 170, 180, 180, 220, 227, 267, 269, 299, 299, 310, 315, 378, 379, 428, 434, 436, 507, 536, 717, 744, 772, 798, 805, 831, 992]}, "dispersion_cm-1": {"(ζ, 0, 0)": {"ζ = 0": [0, 0, 0, 46, 88, 96, 133, 134, 160, 161, 200, 219, 246, 259, 296, 299, 314, 323, 329, 371, 378, 397, 430, 489, 537, 550, 729, 729, 770, 781, 789, 819, 1021], "ζ = 1/2*": [32, 60, 73, 82, 102, 110, 121, 140, 153, 168, 195, 217, 244, 267, 277, 307, 307, 324, 335, 363, 387, 402, 427, 460, 528, 544, 724, 734, 777, 795, 799, 807, 1013], "ζ = 1": [55, 80, 88, 99, 106, 121, 134, 160, 170, 180, 180, 220, 227, 267, 269, 299, 299, 310, 315, 378, 379, 428, 434, 436, 507, 536, 717, 744, 772, 798, 805, 831, 992]}, "(0, ζ, 0)": {"ζ = 0": [0, 0, 0, 71, 75, 96, 133, 134, 158, 161, 209, 216, 246, 263, 293, 297, 299, 314, 323, 371, 397, 422, 430, 451, 489, 552, 721, 753, 770, 781, 819, 830, 986], "ζ = 1/2*": [39, 53, 68, 76, 110, 110, 136, 140, 157, 166, 201, 219, 226, 281, 281, 287, 300, 312, 324, 370, 390, 428, 432, 444, 494, 546, 720, 747, 772, 790, 809, 832, 989], "ζ = 1": [55, 80, 88, 99, 106, 121, 134, 160, 170, 180, 180, 220, 227, 267, 269, 299, 299, 310, 315, 378, 379, 428, 434, 436, 507, 536, 717, 744, 772, 798, 805, 831, 992]}, "(0, 0, ζ)": {"ζ = 0": [0, 0, 0, 46, 82, 96, 133, 134, 159, 161, 200, 246, 259, 264, 295, 299, 314, 323, 337, 371, 378, 397, 423, 430, 489, 537, 729, 753, 770, 781, 819, 842, 991], "ζ = 1/4": [-28, 54, 59, 72, 96, 105, 141, 143, 155, 157, 200, 236, 255, 263, 267, 299, 301, 334, 345, 368, 385, 399, 433, 437, 485, 531, 728, 750, 769, 780, 805, 853, 991], "ζ = 1/2": [-44, 73, 81, 87, 106, 131, 139, 148, 155, 170, 197, 228, 232, 250, 270, 287, 297, 338, 354, 365, 388, 402, 442, 449, 482, 522, 728, 746, 768, 780, 795, 860, 992]}}, "density_of_states": {"bin_width_cm-1": 100, "percent_of_modes": [12, 21, 15, 15, 11, 4, 0, 12, 6, 2, 1], "percent_imaginary": 0.6}, "mean_frequency_cm-1": null, "zero_point_energy_meV_per_atom": null, "vibrational_entropy_J_per_K_mol_atoms": null, "isochoric_heat_capacity_J_per_K_mol_atoms": null}, "structure": {"cell": {"a": 6.862, "b": 8.99, "c": 4.953, "beta": 102.37}, "sites": [["Lu", "4g", 0, 0.3071, 0], ["Ge", "4i", 0.231, 0, 0.4084], ["O", "2c", 0, 0, 0.5], ["O", "4i", 0.4023, 0, 0.7252], ["O", "8j", 0.2398, 0.1606, 0.211]], "relaxed_in": "r²SCAN", "starting_structure": "a calculated one from the Alexandria database"}, "ground_state": {"method": "r²SCAN", "program": "our DFT code", "energy_above_hull_meV_per_atom": 28, "magnetic_order": "none"}, "notes_on_the_results": {"notes": ["There are imaginary modes at 3 of the 9 wavevectors that were calculated. The lowest calculated mode is 44i cm⁻¹ at q = (0, 0, 1/2). It has 74% of its kinetic energy on O, 14% on Lu and 11% on Ge. O moves furthest. So the crystal would distort at 0 K, unless zero-point motion prevents it. Heat can make such a structure stable, which harmonic phonons can't show.", "The sums over the modes don't count as values, since they need every mode to be real. With every imaginary mode, which is 0.6% of all, taken as a real one of the same size, the sums over the zone give a mean frequency of 371 cm⁻¹, a zero-point energy of 69.0 meV per atom, and at 298 K an entropy of 22.0 and a heat capacity of 18.7 J/(K·mol of atoms). The lowest gap in the spectrum runs from 561 to 717 cm⁻¹.", "The remaining notes are on the crystal's structure and ground state.", "The crystal lies 28 meV per atom above another structure of this formula, one built by analogy with a form of Ho₂Ge₂O₇, in space group Fd-3m.", "Another structure of this formula, a measured one (COD 1563634) in space group P4_12_12, lies 9 meV per atom below the crystal."]}, "run_times": {"this_property": ["Our DFT code, r²SCAN single point, 23 runs (11 atoms, 128 k-points): 8 to 34 s each on 4 vCPUs, summing to 7.7 min.", "Our DFT code, r²SCAN single point, 104 runs: from 6 s (22 atoms, 64 k-points) to 87 s (44 atoms, 32 k-points) on 16 vCPUs, summing to 34 min.", "Our DFT code, r²SCAN DFPT permittivity and Born charges with their ground state (11 atoms, 75 k-points, further k-points of its own for the field's response): 12 s on 16 vCPUs (AMD EPYC).", "phonopy, phonon spectrum and thermal properties from given force constants (11 atoms): 10 s on 4 vCPUs (Intel Xeon).", "phonopy, phonon density of states from given force constants (11 atoms): 4 s on 4 vCPUs (Intel Xeon).", "phonopy, phonon dispersion from given force constants (11 atoms): 2 s on 4 vCPUs (Intel Xeon).", "Together these used 9.6 vCPU-hours."]}}